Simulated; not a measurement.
{"formula": "ZrBr", "space_group": "R-3m", "property": "Seebeck coefficient against doping and temperature", "of": {"carriers": "holes"}, "method": {"name": "Boltzmann equation at a constant relaxation time, on HSE06's bands with spin–orbit coupling, as our own script fitted them to its levels and r²SCAN's", "program": "The DFT code and BoltzTraP2 26.3.1", "known_error": "In our tests on five undoped semimetals at 300 K, it had the wrong sign in two, and missed the measured coefficients by 8 to 79 μV/K, while it gave another, Fe₂VAl, a false gap of about 1 eV. In later tests with the DFT code on ScAs and WSi₂, whose bands overlap by over 1 eV, it had the right signs, and missed their small coefficients by up to 7 μV/K. In our tests on 16 doped crystals with gaps under 1 eV in r²SCAN, it missed 66 measured coefficients by 20 μV/K in the median, and nine in ten by under 70. Our checks add no k-points between the lines that a note describes, so a value can occasionally be off by several times what they show, above all where many bands cross near an edge, as in a supercell."}, "notes": ["Each mass is that of one parabolic band with as many holes and the same conductivity or Seebeck coefficient. Those are of the holes alone, and count the undoped crystal's own among them.", "While one sign of carrier conducts, the coefficient depends on how the relaxation time changes with energy, and not on its length. The second set of values has scattering in proportion to the density of states, which in doped crystals missed measurements by more, nearly always falling short, and sometimes had the wrong sign.", "Doping only moves the Fermi level in the static crystal's bands, which is crude at 10²¹ per cm³. Phonon drag and polarons are left out, and whether the crystal can be so doped or so heated isn't calculated."], "caution": "Some of these results are doubtful; see the notes after them.", "structure": {"cell": {"a": 3.516, "c": 28.12}, "sites": [["Zr", "6c", 0, 0, 0.2082], ["Br", "6c", 0, 0, 0.3915]], "relaxed_in": "r²SCAN+rVV10", "starting_structure": "a measured one from the Crystallography Open Database"}, "values": {"net_doping_per_cm3": [1e+18, 1e+19, 1e+20, 1e+21], "seebeck_coefficient_microvolt_per_K": {"300 K": [68, 140, 146, 14], "600 K": [16, 25, 88, 30], "900 K": [-1, 3, 36, 44]}, "seebeck_coefficient_with_scattering_by_density_of_states_microvolt_per_K": {"300 K": [289, 279, 156, 9], "600 K": [183, 182, 160, 20], "900 K": [144, 144, 135, 31]}, "seebeck_coefficient_by_axis_microvolt_per_K": {"a": {"300 K": [73, 144, 146, 14], "600 K": [19, 28, 90, 30], "900 K": [2, 5, 37, 44]}, "c": {"300 K": [-252, -178, null, null], "600 K": [null, null, null, null], "900 K": [null, null, null, null]}}, "conductivity_over_relaxation_time_1e18_per_ohm_m_s": {"300 K": [0.62, 0.72, 3.2, 31], "600 K": [4.4, 4.5, 5.6, 30], "900 K": [9.4, 9.4, 10, 30]}, "conductivity_over_relaxation_time_by_axis_1e18_per_ohm_m_s": {"a": {"300 K": [0.91, 1.1, 4.9, 46], "600 K": [6.5, 6.6, 8.3, 45], "900 K": [14, 14, 15, 45]}, "c": {"300 K": [0.025, 0.023, null, null], "600 K": [null, null, null, null], "900 K": [null, null, null, null]}}, "undoped_seebeck_coefficient_microvolt_per_K": {"300 K": 58, "600 K": 15, "900 K": -1}, "undoped_seebeck_coefficient_with_scattering_by_density_of_states_microvolt_per_K": {"300 K": 289, "600 K": 183, "900 K": 144}, "undoped_seebeck_coefficient_by_axis_microvolt_per_K": {"a": {"300 K": 63, "600 K": 18, "900 K": 1}, "c": {"300 K": -260, "600 K": null, "900 K": null}}, "undoped_conductivity_over_relaxation_time_1e18_per_ohm_m_s": {"300 K": 0.61, "600 K": 4.4, "900 K": 9.4}, "undoped_conductivity_over_relaxation_time_by_axis_1e18_per_ohm_m_s": {"a": {"300 K": 0.9, "600 K": 6.5, "900 K": 14}, "c": {"300 K": 0.026, "600 K": null, "900 K": null}}, "undoped_carriers_of_each_sign_per_cm3": {"300 K": 1.4e+19, "600 K": 9.1e+19, "900 K": 1.9e+20}, "fermi_level_below_the_valence_band_top_eV": {"300 K": [-0.03, -0.02, 0.03, 0.4], "600 K": [0.0, 0.0, 0.04, 0.39], "900 K": [0.04, 0.04, 0.07, 0.39]}, "conductivity_mass_in_electron_masses": {"300 K": [0.92, 0.92, 0.88, 0.92], "600 K": [0.85, 0.85, 0.84, 0.93], "900 K": [0.85, 0.85, 0.85, 0.95]}, "seebeck_mass_in_electron_masses": {"300 K": [1.5, 1.5, 1.3, 0.48], "600 K": [1.0, 1.0, 1.0, 0.49], "900 K": [0.84, 0.83, 0.81, 0.51]}, "highest_power_factor_over_relaxation_time_1e10_W_per_m_K2_s": {"300 K": 6.9, "600 K": 9.2, "900 K": 9.5}, "doping_at_that_power_factor_per_cm3": {"300 K": 1e+20, "600 K": 3e+20, "900 K": 5e+20}, "seebeck_coefficient_at_that_power_factor_microvolt_per_K": {"300 K": 146, "600 K": 95, "900 K": 72}, "with_a_coefficient_of_at_least_100_microvolt_per_K": {"highest_power_factor_over_relaxation_time_1e10_W_per_m_K2_s": {"600 K": 9.0}, "doping_at_that_power_factor_per_cm3": {"600 K": 2e+20}, "seebeck_coefficient_at_that_power_factor_microvolt_per_K": {"600 K": 100}}, "gap_of_these_bands_eV": 0.13}, "ground_state": {"method": "r²SCAN+rVV10", "program": "dft", "energy_above_hull_meV_per_atom": 0, "magnetic_order": "none"}, "notes_on_the_results": {"notes": ["The bands are r²SCAN's, corrected by a fit to HSE06's own levels at 61 k-points. Near the edges the fit misses a point that is left out of it by about 4 meV, on average.", "The bands have a gap of 0.13 eV, against a gap of 0.02 eV in r²SCAN with spin–orbit coupling. A narrow gap or an overlap can change much with the method, and these results with it.", "Within 0.3 eV of their top, the valence bands have maxima at Γ (one valley).", "The sums count the calculated bands' states within 1.2 eV of the band edges, with BoltzTraP2's limit on the Fermi function's argument (fd._FD_XMAX) set to 60. For the second set, our script finds the mean squared velocity at each energy in bins of 0.005 meV, on up to eight randomly shifted k-meshes.", "BoltzTraP2 interpolated the bands from 532 k-points that symmetry leaves distinct, and misses further points near the edges by about 1 meV. The crystal's lattice planes lie up to 9.4 Å apart, so each k-point near a band edge was put on a line of 12 across the zone, at right angles to those planes. As a check, the sums were repeated with lines of half as many, and with a Fourier series that is smoother from one line to the next, and on a coarser mesh of the interpolated bands, each time with other random shifts. That changes the given tables of Seebeck coefficients and conductivities by 1% or less, with a coefficient's size taken as at least 86 μV/K and at most 500. The values along an axis are null wherever it conducts under 2% as well as the best, since the fit's errors of a few meV can exceed the bands' own dispersion along it.", "If the real crystal has a gap, even HSE06 may leave it too narrow or closed, since the structure was relaxed without one, which can move the bonds that set it.", "The undoped crystal's own electrons and holes change the coefficient by 10 μV/K or more up to 10¹⁹ per cm³ at 300 K, up to 10²⁰ at 600 K and up to 10²⁰ at 900 K, and the second set's often at heavier doping and lower temperature too. Those values, of which some even have their sign reversed, hang on the gap, and on giving electrons and holes the same relaxation time.", "The undoped values hang on the gap, and the coefficient above all on the assumption that electrons and holes have the same relaxation time. At 900 K the two sets disagree even in its sign, so the bands alone don't settle it.", "The values without an axis are for grains of all orientations side by side. It can conduct under 5% as well along c as it does at best, so the coefficient there is of little use, and a few carriers of the other sign can set it.", "The highest power factor is sought among the dopings of 10¹⁷ to 10²¹ per cm³ that give the coefficient the carriers' own sign, and leave the Fermi level within 0.5 eV of the gap. At 600 and 900 K its coefficient is under 100 μV/K in size, so the carriers' own conduction of heat would leave a poor thermoelectric.", "The remaining notes are on the crystal's structure and ground state.", "The ground state's bands, in r²SCAN+rVV10, touch or overlap only slightly, and that functional can close a real gap."]}, "run_times": {"this_property": ["r²SCAN single point, 2 runs (4 atoms): 3 s (100 k-points) and 14 s (2,700 k-points) on 4 vCPUs (Intel Xeon).", "r²SCAN single point with band energies, 2 runs (4 atoms, 578 k-points): 7 s (bands at 36 k-points) and 17 s (bands at 267 k-points) on 4 vCPUs (Intel Xeon).", "r²SCAN single point with band energies (4 atoms, 578 k-points, bands at 776 k-points): 8 s on 16 vCPUs (AMD EPYC).", "r²SCAN+SOC single point with band energies, 5 runs (4 atoms, 675 k-points): from 7 s (bands at 14 k-points) to 13 s (bands at 147 k-points) on 16 vCPUs (AMD EPYC), summing to 50 s.", "Gaussian-process model of a hybrid's correction to the bands, 3 runs: 1 s each on 4 vCPUs (AMD EPYC), summing to 3 s.", "HSE06+SOC single point with band energies, 2 runs (4 atoms, 100 k-points, light settings): 47 s (bands at 27 k-points) and 51 s (bands at 20 k-points) on 16 vCPUs (AMD EPYC).", "r²SCAN+SOC single point with band energies, 2 runs (4 atoms, 675 k-points, bands at 133 k-points): 16 s each on 16 vCPUs (Intel Xeon).", "BoltzTraP2, band interpolation and Boltzmann transport, 4 runs (4 atoms, 5 bands): from 22 s (337 irreducible k-points) to 59 s (532 irreducible k-points) on 4 vCPUs (AMD EPYC), summing to 2.3 min.", "BoltzTraP2, band interpolation and search for valleys (4 atoms, 5 bands, 272 irreducible k-points): 8 s on 4 vCPUs (AMD EPYC).", "Together these used 63 vCPU-minutes."]}}